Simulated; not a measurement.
{"formula": "Na3Ca2USe6", "space_group": "C2/m", "property": "relaxed structure and formation energy", "method": {"name": "r²SCAN+rVV10", "program": "dft", "known_error": "On compounds of Pa to Cm in our tests, with or without rVV10, it missed over 50 measured formation enthalpies by 0.07 to 0.08 eV per atom and 147 volumes by 2.2% on average. Its competing phases and elements may have used any of our builds. Put on one zero, their energies agreed within 0.13 meV per atom in nine of ten, but about one magnetic run in fifty ended in another state."}, "notes": ["A learned potential took the relaxation's first steps, and DFT finished it. No distortion of lower symmetry was looked for, except any that an order of spins or orbitals brings, so the crystal may be unstable against one.", "The values with spin–orbit coupling rest on a further run, with no atom moved and the spins started along c. All the others leave it out. With Pa to Cm we haven't tested the coupling's effect on the formation energy against measurement, and it can differ much between functionals and between programs.", "The hull is built from a list of measured and predicted phases of these elements, in the same method. Most of those were relaxed by a learned potential and then loosely by DFT, which in a few left the potential's cell as it was.", "In our tests the cohesive energies of Th to Cm missed by up to 1 eV per atom.", "A label such as Na1 counts that element's sites, in the structure's order.", "The formation energy is relative to bcc Na, fcc Ca, α-U and trigonal Se.", "Our list of phases has no other structure of this formula, so none was compared.", "A partly filled 5f shell has several states in r²SCAN, and a calculation can end in one that is up to 0.1 eV per atom above the lowest, with another gap and another ranking of the magnetic orders.", "The moments on uranium are the spins alone, without the orbital moment, which opposes the spin and is usually as large or larger. The real moments on uranium, and their order, may be quite different, or they may vanish.", "Uranium has no stable isotope, so this crystal is radioactive.", "Its gap is called direct or indirect in the zone of the magnetic cell, which is twice as large as the crystal's primitive cell and folds its bands. r²SCAN puts the filled 5f levels of uranium too high and the empty ones too low, so the real gap may be much wider than r²SCAN's.", "With spin–orbit coupling a gap in r²SCAN+rVV10 is usually too narrow, so it needn't be nearer the real one than the gap without.", "r²SCAN+rVV10 can choose the wrong magnetic order, or give one to a crystal that really has none."], "caution": "Some of these results are doubtful; see the notes after them.", "values": {"formation_energy_eV_per_atom": -1.746, "energy_above_hull_meV_per_atom": 0, "cohesive_energy_eV_per_atom": 4.25, "band_gap_eV": 1.43, "gap_is_direct": true, "least_direct_gap_eV": 1.43, "density_g_per_cm3": 4.67, "volume_Å3_per_atom": 25.5, "magnetic_order": "antiferromagnetic", "kind_of_order_is_decided_in_this_method": true, "net_moment_μB_per_formula_unit": 0.0, "formation_energy_with_spin_orbit_eV_per_atom": -1.755, "band_gap_with_spin_orbit_eV": 1.21, "dimensions_of_bonding": 3, "is_polar": false, "nearest_neighbours_Å": {"U–Se": 2.76, "Ca–Se": 2.93, "Na–Se": 2.96}, "neighbours": {"Na1": "6 Se (4 at 2.96 and 2 at 3.13 Å) [NaSe₆ octahedron, angles 83 to 97°]", "Na2": "6 Se (2 at 2.96, 2 at 2.99 and 2 at 3.08 Å) [NaSe₆ octahedron, angles 83 to 94°]", "Ca": "6 Se (2 at 2.93 and 4 at 2.94 Å) [CaSe₆ octahedron, angles 83 to 94°]", "U": "6 Se (2 at 2.76 and 4 at 2.78 Å) [USe₆ octahedron]", "Se1": "1 U at 2.76 Å, 2 Ca at 2.93 Å and 3 Na (2 at 2.99 and 1 at 3.13 Å)", "Se2": "1 U at 2.78 Å, 2 Ca at 2.94 Å and 3 Na (2 at 2.96 and 1 at 3.08 Å)"}, "lowest_mixture_of_other_formulas": [{"formula": "Na3USe4", "space_group": "P2/c", "share_of_atoms": 0.667, "formation_energy_eV_per_atom": -1.425, "structure_is_from": "Alexandria"}, {"formula": "CaSe", "space_group": "Fm-3m", "share_of_atoms": 0.333, "formation_energy_eV_per_atom": -2.337, "structure_is_from": "the Materials Project"}], "energy_above_that_mixture_meV_per_atom": -18}, "structure": {"cell": {"a": 7.2, "b": 12.471, "c": 7.23, "beta": 109.48}, "sites": [["Na", "2a", 0, 0, 0], ["Na", "4g", 0, 0.3306, 0], ["Ca", "4h", 0, 0.1665, 0.5], ["U", "2d", 0, 0.5, 0.5], ["Se", "4i", 0.2629, 0, 0.7313], ["Se", "8j", 0.2358, 0.3421, 0.7342]], "relaxed_in": "r²SCAN+rVV10", "before_relaxation": {"source": "a calculated one from the Alexandria database", "space_group": "C2/m", "cell": {"a": 7.273, "b": 12.598, "c": 7.359, "beta": 109.36}, "sites": [["Na", "2a", 0, 0, 0], ["Na", "4g", 0, 0.3311, 0], ["Ca", "4h", 0, 0.1666, 0.5], ["U", "2d", 0, 0.5, 0.5], ["Se", "4i", 0.263, 0, 0.7274], ["Se", "8j", 0.234, 0.3428, 0.7308]]}}, "notes_on_the_results": {"notes": ["Through its 6 Se, each Na shares edges with 6 Na, 4 Ca and 2 U, and corners with 4 Ca and 2 U. Through its 6 Se, Ca shares edges with 6 Na, 3 Ca and 3 U, and corners with 6 Na. Through its 6 Se, U shares edges with 6 Na and 6 Ca, and corners with 6 Na.", "The relaxed crystal is itself among the listed phases, one from Alexandria.", "Its band edges weren't searched for again with spin–orbit coupling, so its gap with that may be too wide."]}, "run_times": {"relaxation_and_ground_state": ["The learned potential PET-OMat, first guess at the structure, which DFT may not use (12 atoms): 8 s on 4 vCPUs (Intel Xeon).", "r²SCAN+rVV10 single point, 6 runs (12 atoms): from 8 s (3×3×3 k-mesh, light settings) to 16 s (36 k-points, spin-polarised) on 4 vCPUs (AMD EPYC), summing to 72 s.", "r²SCAN+rVV10 single point, 8 runs (spin-polarised): from 7 s (24 atoms, 12 k-points, light settings) to 75 s (24 atoms, 90 k-points) on 16 vCPUs, summing to 2.9 min.", "r²SCAN+rVV10 relaxation (12 atoms, 36 k-points, spin-polarised, 6 steps): 73 s on 16 vCPUs (AMD EPYC).", "r²SCAN+rVV10 single point with band energies, 3 runs (24 atoms, spin-polarised): from 21 s (12 k-points, bands at 13 k-points) to 1.7 min (90 k-points, bands at 94 k-points) on 16 vCPUs (AMD EPYC), summing to 3.5 min.", "r²SCAN+rVV10+SOC single point with band energies (24 atoms, 12 k-points, bands at 13 k-points): 41 s on 16 vCPUs (AMD EPYC).", "Together these used 2.3 vCPU-hours."]}}